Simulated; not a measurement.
{"material": "amorphous Zn₀.₉Zr₀.₁O₁.₁ on GaN", "family": "amorphous insulators on GaN and silicon carbide", "design": {"channel": "GaN", "host": "Zn", "guest": "Zr", "share": 0.1, "nitrogen": 0}, "what": "one periodic stack of amorphous Zn₀.₉Zr₀.₁O₁.₁ and GaN(0001), with two interfaces", "formula": "Ga120Zn60Zr7H18N120O83", "method": "Quenched from the melt with the learned potential PET-MAD, and partly relaxed in r²SCAN with the channel's inner planes held. The barriers use this stack's line-up, HSE06 edges for the channel, and dielectric-dependent PBE0 edges for the vibrating glass. The channel is two mirrored halves, whose backs are capped with hydrogen and face each other across a gap.", "check_against_measurements": {"summary": "Barriers for holes were compared with 18 photoemission values from three groups, mostly of simple oxides on GaN. A change of insulator within one group's values was 0.63 eV off, against 1.03 eV for predicting no change, but among the metal oxides alone it was hardly better than predicting no change. Barriers for electrons failed the same check (1.6 eV off, no better than no change), and oxynitrides, the interface's own dipole and the other properties are unchecked.", "properties": {"barrier for holes": {"bar": "missed, with an error in a change of 0.63 eV, where 0.5 was allowed and predicting no change gives 1.03", "least_change_taken_as_resolved": "0.65 eV"}}, "failed": {"barrier for electrons": "an error in a change of 1.63 eV, against a bar of 0.50 and 1.60 for predicting no change"}}, "known_limit": "Against 12 measured cases on GaN and SiC, ten of this method's conduction edges were within about 0.8 eV, as often high as low. MgO's was about 3 eV too low, and that of an oxide of Al and Ti 1.5 eV too high. So a change in the barrier for electrons between insulators was no better than predicting none.", "caveats": ["By our own rule, a cell is partly crystallised if its cations' strongest Bragg peak is over half a perfect crystal's. Glassy ones have 0.15 to 0.4 of it, and some lie between.", "The hybrid's gaps of these glasses can miss those of real films by about 2 eV either way. Silica's is 9.9 eV against a measured 8.9 (Afanas'ev and Stesmans, 2000), and MgO's barriers on GaN are 2.3 eV for holes and 0.1 for electrons, against a measured 1.2 and 2.8 (Supardan and colleagues, 2019)."], "against_photoemission": "This very pair wasn't compared. In the check's ZnO on GaN, the barrier for holes is 0.71 eV below one group's measured value. This design may miss by another amount.", "quench_ps": 14.7, "partly_crystallised": false, "strongest_bragg_peak_of_the_cations": 0.301, "barriers_ev": {"electrons": -0.731, "holes": 0.89}, "r2scan_gap_at_one_k_point_ev": 1.665, "largest_force_left_ev_angstrom": 0.092, "structure_from_learned_potential": {"lattice_angstrom": [[9.567, 5.524, 0.0], [-9.567, 5.524, 0.0], [0.0, 0.0, 49.006]], "sites_fractional": [["Ga", 0.9998, 0.5, 0.5725], ["Ga", 0.1666, 0.833, 0.573], ["Ga", 0.9991, 0.9978, 0.5718], ["Ga", 0.1667, 0.3346, 0.5739], ["Ga", 0.3316, 0.6632, 0.5737], ["Ga", 0.3337, 0.1694, 0.5731], ["Ga", 0.4986, 0.4989, 0.5725], ["Ga", 0.6639, 0.8336, 0.5713], ["Ga", 0.4982, 0.9988, 0.5717], ["Ga", 0.6638, 0.3312, 0.5706], ["Ga", 0.8337, 0.6668, 0.5713], ["Ga", 0.8339, 0.168, 0.5716], ["N", 0.1674, 0.6668, 0.56], ["N", 0.3325, 0.0016, 0.5597], ["N", 0.1655, 0.1673, 0.5601], ["N", 0.3326, 0.4988, 0.5597], ["N", 0.4957, 0.8308, 0.5594], ["N", 0.4981, 0.3337, 0.5589], ["N", 0.6655, 0.6662, 0.5594], ["N", 0.8329, 0.999, 0.5591], ["N", 0.665, 0.1644, 0.5587], ["N", 0.833, 0.4992, 0.5592], ["N", 0.0006, 0.8327, 0.559], ["N", 0.0019, 0.3347, 0.5596], ["Ga", 0.1672, 0.6669, 0.52], ["Ga", 0.3331, 0.0004, 0.5198], ["Ga", 0.1668, 0.1673, 0.52], ["Ga", 0.333, 0.4998, 0.5199], ["Ga", 0.4989, 0.8327, 0.5196], ["Ga", 0.4993, 0.3333, 0.5193], ["Ga", 0.6663, 0.6663, 0.5195], ["Ga", 0.8335, 0.9999, 0.5194], ["Ga", 0.6664, 0.166, 0.5192], ["Ga", 0.8338, 0.5, 0.5194], ["Ga", 0.0005, 0.8335, 0.5194], ["Ga", 0.0008, 0.3337, 0.5197], ["N", 0.0, 0.5, 0.5065], ["N", 0.1667, 0.8333, 0.5065], ["N", 0.0, 0.0, 0.5065], ["N", 0.1667, 0.3333, 0.5065], ["N", 0.3333, 0.6667, 0.5065], ["N", 0.3333, 0.1667, 0.5065], ["N", 0.5, 0.5, 0.5065], ["N", 0.6667, 0.8333, 0.5065], ["N", 0.5, 0.0, 0.5065], ["N", 0.6667, 0.3333, 0.5065], ["N", 0.8333, 0.6667, 0.5065], ["N", 0.8333, 0.1667, 0.5065], ["Ga", 0.0, 0.5, 0.4665], ["Ga", 0.1667, 0.8333, 0.4665], ["Ga", 0.0, 0.0, 0.4665], ["Ga", 0.1667, 0.3333, 0.4665], ["Ga", 0.3333, 0.6667, 0.4665], ["Ga", 0.3333, 0.1667, 0.4665], ["Ga", 0.5, 0.5, 0.4665], ["Ga", 0.6667, 0.8333, 0.4665], ["Ga", 0.5, 0.0, 0.4665], ["Ga", 0.6667, 0.3333, 0.4665], ["Ga", 0.8333, 0.6667, 0.4665], ["Ga", 0.8333, 0.1667, 0.4665], ["N", 0.1667, 0.6667, 0.4535], ["N", 0.3333, 1.0, 0.4535], ["N", 0.1667, 0.1667, 0.4535], ["N", 0.3333, 0.5, 0.4535], ["N", 0.5, 0.8333, 0.4535], ["N", 0.5, 0.3333, 0.4535], ["N", 0.6667, 0.6667, 0.4535], ["N", 0.8333, 1.0, 0.4535], ["N", 0.6667, 0.1667, 0.4535], ["N", 0.8333, 0.5, 0.4535], ["N", 0.0, 0.8333, 0.4535], ["N", 1.0, 0.3333, 0.4535], ["Ga", 0.1667, 0.6667, 0.4135], ["Ga", 0.3333, 1.0, 0.4135], ["Ga", 0.1667, 0.1667, 0.4135], ["Ga", 0.3333, 0.5, 0.4135], ["Ga", 0.5, 0.8333, 0.4135], ["Ga", 0.5, 0.3333, 0.4135], ["Ga", 0.6667, 0.6667, 0.4135], ["Ga", 0.8333, 1.0, 0.4135], ["Ga", 0.6667, 0.1667, 0.4135], ["Ga", 0.8333, 0.5, 0.4135], ["Ga", 0.0, 0.8333, 0.4135], ["Ga", 1.0, 0.3333, 0.4135], ["N", 0.0, 0.5, 0.4005], ["N", 0.1667, 0.8333, 0.4005], ["N", 0.0, 0.0, 0.4005], ["N", 0.1667, 0.3333, 0.4005], ["N", 0.3333, 0.6667, 0.4005], ["N", 0.3333, 0.1667, 0.4005], ["N", 0.5, 0.5, 0.4005], ["N", 0.6667, 0.8333, 0.4005], ["N", 0.5, 0.0, 0.4005], ["N", 0.6667, 0.3333, 0.4005], ["N", 0.8333, 0.6667, 0.4005], ["N", 0.8333, 0.1667, 0.4005], ["Ga", 0.0, 0.5, 0.3605], ["Ga", 0.1667, 0.8333, 0.3605], ["Ga", 0.0, 0.0, 0.3605], ["Ga", 0.1667, 0.3333, 0.3605], ["Ga", 0.3333, 0.6667, 0.3605], ["Ga", 0.3333, 0.1667, 0.3605], ["Ga", 0.5, 0.5, 0.3605], ["Ga", 0.6667, 0.8333, 0.3605], ["Ga", 0.5, 0.0, 0.3605], ["Ga", 0.6667, 0.3333, 0.3605], ["Ga", 0.8333, 0.6667, 0.3605], ["Ga", 0.8333, 0.1667, 0.3605], ["N", 0.1667, 0.6667, 0.3475], ["N", 0.3333, 1.0, 0.3475], ["N", 0.1667, 0.1667, 0.3475], ["N", 0.3333, 0.5, 0.3475], ["N", 0.5, 0.8333, 0.3475], ["N", 0.5, 0.3333, 0.3475], ["N", 0.6667, 0.6667, 0.3475], ["N", 0.8333, 1.0, 0.3475], ["N", 0.6667, 0.1667, 0.3475], ["N", 0.8333, 0.5, 0.3475], ["N", 0.0, 0.8333, 0.3475], ["N", 1.0, 0.3333, 0.3475], ["H", 0.3333, 1.0, 0.3267], ["H", 0.1667, 0.1667, 0.3267], ["H", 0.3333, 0.5, 0.3267], ["H", 0.5, 0.8333, 0.3267], ["H", 0.6667, 0.6667, 0.3267], ["H", 0.6667, 0.1667, 0.3267], ["H", 0.8333, 0.5, 0.3267], ["H", 0.0, 0.8333, 0.3267], ["H", 1.0, 0.3333, 0.3267], ["Ga", 0.9995, 0.4999, 0.0013], ["Ga", 0.1707, 0.8344, 0.0003], ["Ga", 0.9998, 0.0015, 0.9997], ["Ga", 0.168, 0.3344, 0.0019], ["Ga", 0.3339, 0.665, 0.9997], ["Ga", 0.3355, 0.1671, 0.0008], ["Ga", 0.5005, 0.4992, 0.9988], ["Ga", 0.6669, 0.8333, 0.999], ["Ga", 0.5003, 0.0002, 0.9988], ["Ga", 0.6663, 0.3341, 0.9997], ["Ga", 0.838, 0.6668, 0.9989], ["Ga", 0.8336, 0.1685, 0.9995], ["N", 0.1686, 0.6668, 0.0132], ["N", 0.3364, 0.0009, 0.0133], ["N", 0.1673, 0.166, 0.0133], ["N", 0.3354, 0.5015, 0.0136], ["N", 0.5002, 0.8331, 0.0122], ["N", 0.5002, 0.3343, 0.0132], ["N", 0.6692, 0.667, 0.0118], ["N", 0.8326, 0.0005, 0.0125], ["N", 0.6662, 0.1655, 0.0127], ["N", 0.833, 0.5002, 0.0134], ["N", 0.0034, 0.836, 0.0129], ["N", 0.9991, 0.3328, 0.0137], ["Ga", 0.1673, 0.6668, 0.053], ["Ga", 0.3341, 0.0001, 0.0529], ["Ga", 0.1667, 0.1661, 0.053], ["Ga", 0.3343, 0.5007, 0.053], ["Ga", 0.5002, 0.8335, 0.0524], ["Ga", 0.5003, 0.3339, 0.0528], ["Ga", 0.6672, 0.6667, 0.0521], ["Ga", 0.8332, 0.0001, 0.0525], ["Ga", 0.6665, 0.1664, 0.0525], ["Ga", 0.8329, 0.5002, 0.0529], ["Ga", 0.0004, 0.8337, 0.0526], ["Ga", 0.9994, 0.3329, 0.0532], ["N", 0.0, 0.5, 0.0661], ["N", 0.1667, 0.8333, 0.0661], ["N", 0.0, 0.0, 0.0661], ["N", 0.1667, 0.3333, 0.0661], ["N", 0.3333, 0.6667, 0.0661], ["N", 0.3333, 0.1667, 0.0661], ["N", 0.5, 0.5, 0.0661], ["N", 0.6667, 0.8333, 0.0661], ["N", 0.5, 0.0, 0.0661], ["N", 0.6667, 0.3333, 0.0661], ["N", 0.8333, 0.6667, 0.0661], ["N", 0.8333, 0.1667, 0.0661], ["Ga", 0.0, 0.5, 0.106], ["Ga", 0.1667, 0.8333, 0.106], ["Ga", 0.0, 0.0, 0.106], ["Ga", 0.1667, 0.3333, 0.106], ["Ga", 0.3333, 0.6667, 0.106], ["Ga", 0.3333, 0.1667, 0.106], ["Ga", 0.5, 0.5, 0.106], ["Ga", 0.6667, 0.8333, 0.106], ["Ga", 0.5, 0.0, 0.106], ["Ga", 0.6667, 0.3333, 0.106], ["Ga", 0.8333, 0.6667, 0.106], ["Ga", 0.8333, 0.1667, 0.106], ["N", 0.1667, 0.6667, 0.1191], ["N", 0.3333, 1.0, 0.1191], ["N", 0.1667, 0.1667, 0.1191], ["N", 0.3333, 0.5, 0.1191], ["N", 0.5, 0.8333, 0.1191], ["N", 0.5, 0.3333, 0.1191], ["N", 0.6667, 0.6667, 0.1191], ["N", 0.8333, 1.0, 0.1191], ["N", 0.6667, 0.1667, 0.1191], ["N", 0.8333, 0.5, 0.1191], ["N", 0.0, 0.8333, 0.1191], ["N", 1.0, 0.3333, 0.1191], ["Ga", 0.1667, 0.6667, 0.159], ["Ga", 0.3333, 1.0, 0.159], ["Ga", 0.1667, 0.1667, 0.159], ["Ga", 0.3333, 0.5, 0.159], ["Ga", 0.5, 0.8333, 0.159], ["Ga", 0.5, 0.3333, 0.159], ["Ga", 0.6667, 0.6667, 0.159], ["Ga", 0.8333, 1.0, 0.159], ["Ga", 0.6667, 0.1667, 0.159], ["Ga", 0.8333, 0.5, 0.159], ["Ga", 0.0, 0.8333, 0.159], ["Ga", 1.0, 0.3333, 0.159], ["N", 0.0, 0.5, 0.1721], ["N", 0.1667, 0.8333, 0.1721], ["N", 0.0, 0.0, 0.1721], ["N", 0.1667, 0.3333, 0.1721], ["N", 0.3333, 0.6667, 0.1721], ["N", 0.3333, 0.1667, 0.1721], ["N", 0.5, 0.5, 0.1721], ["N", 0.6667, 0.8333, 0.1721], ["N", 0.5, 0.0, 0.1721], ["N", 0.6667, 0.3333, 0.1721], ["N", 0.8333, 0.6667, 0.1721], ["N", 0.8333, 0.1667, 0.1721], ["Ga", 0.0, 0.5, 0.212], ["Ga", 0.1667, 0.8333, 0.212], ["Ga", 0.0, 0.0, 0.212], ["Ga", 0.1667, 0.3333, 0.212], ["Ga", 0.3333, 0.6667, 0.212], ["Ga", 0.3333, 0.1667, 0.212], ["Ga", 0.5, 0.5, 0.212], ["Ga", 0.6667, 0.8333, 0.212], ["Ga", 0.5, 0.0, 0.212], ["Ga", 0.6667, 0.3333, 0.212], ["Ga", 0.8333, 0.6667, 0.212], ["Ga", 0.8333, 0.1667, 0.212], ["N", 0.1667, 0.6667, 0.225], ["N", 0.3333, 1.0, 0.225], ["N", 0.1667, 0.1667, 0.225], ["N", 0.3333, 0.5, 0.225], ["N", 0.5, 0.8333, 0.225], ["N", 0.5, 0.3333, 0.225], ["N", 0.6667, 0.6667, 0.225], ["N", 0.8333, 1.0, 0.225], ["N", 0.6667, 0.1667, 0.225], ["N", 0.8333, 0.5, 0.225], ["N", 0.0, 0.8333, 0.225], ["N", 1.0, 0.3333, 0.225], ["H", 0.3333, 1.0, 0.2459], ["H", 0.1667, 0.1667, 0.2459], ["H", 0.3333, 0.5, 0.2459], ["H", 0.5, 0.8333, 0.2459], ["H", 0.6667, 0.6667, 0.2459], ["H", 0.6667, 0.1667, 0.2459], ["H", 0.8333, 0.5, 0.2459], ["H", 0.0, 0.8333, 0.2459], ["H", 1.0, 0.3333, 0.2459], ["O", 0.8484, 0.0684, 0.8137], ["O", 0.8466, 0.4712, 0.9097], ["Zr", 0.7854, 0.8768, 0.7893], ["O", 0.1289, 0.8494, 0.7682], ["Zn", 0.8355, 0.4906, 0.6257], ["Zn", 0.648, 0.8376, 0.6812], ["Zn", 0.5243, 0.5321, 0.6837], ["O", 0.6754, 0.5408, 0.7093], ["O", 0.7712, 0.7063, 0.7652], ["Zn", 0.1634, 0.9964, 0.9491], ["O", 0.6594, 0.3227, 0.6081], ["Zn", 0.3578, 0.9892, 0.8354], ["O", 0.1592, 0.6913, 0.9155], ["Zn", 0.9852, 0.7366, 0.8312], ["O", 0.6593, 0.453, 0.8695], ["Zn", 0.3269, 0.6801, 0.6932], ["O", 0.0498, 0.0935, 0.7715], ["O", 0.9939, 0.6947, 0.8686], ["O", 0.9824, 0.7995, 0.6674], ["Zn", 0.1619, 0.5025, 0.9462], ["Zr", 0.3038, 0.1897, 0.686], ["O", 0.1871, 0.841, 0.9624], ["Zn", 0.3378, 0.8156, 0.9398], ["Zn", 0.0355, 0.2308, 0.7951], ["O", 0.8488, 0.0384, 0.916], ["O", 0.7208, 0.4627, 0.6552], ["O", 0.6554, 0.8333, 0.6095], ["Zn", 0.6905, 0.7054, 0.7282], ["O", 0.2297, 0.3659, 0.811], ["O", 0.5953, 0.7551, 0.8024], ["O", 0.4956, 0.6591, 0.708], ["O", 0.8353, 0.669, 0.6094], ["Zr", 0.4942, 0.0233, 0.6863], ["Zn", 0.1465, 0.5228, 0.6307], ["O", 0.6633, 0.3282, 0.9628], ["Zn", 0.8289, 0.0026, 0.6235], ["O", 0.3349, 0.1776, 0.6113], ["O", 0.2967, 0.8448, 0.7054], ["O", 0.0397, 0.3726, 0.9176], ["Zn", 0.5462, 0.8189, 0.839], ["O", 0.0005, 0.5034, 0.9636], ["Zn", 0.8221, 0.6162, 0.8907], ["Zn", 0.0261, 0.5112, 0.8935], ["Zn", 0.5425, 0.3648, 0.6328], ["O", 0.0872, 0.48, 0.8553], ["O", 0.7058, 0.863, 0.86], ["Zn", 0.6715, 0.6744, 0.624], ["O", 0.8253, 0.1606, 0.6087], ["Zn", 0.5066, 0.1818, 0.9434], ["Zn", 0.4951, 0.6548, 0.9421], ["Zn", 0.1577, 0.1648, 0.6261], ["Zn", 0.4978, 0.1723, 0.7851], ["O", 0.7936, 0.7599, 0.9073], ["O", 0.6725, 0.2609, 0.8084], ["O", 0.8381, 0.1738, 0.9612], ["Zn", 0.1572, 0.8263, 0.8894], ["Zn", 0.1293, 0.9931, 0.7932], ["Zn", 0.8136, 0.1583, 0.678], ["O", 0.4756, 0.8405, 0.6667], ["Zn", 0.2299, 0.4227, 0.8526], ["Zn", 0.2759, 0.8124, 0.7865], ["O", 0.1754, 0.3396, 0.6121], ["O", 0.2258, 0.5085, 0.6648], ["O", 0.1676, 0.8445, 0.6106], ["O", 0.6131, 0.3388, 0.761], ["O", 0.7342, 0.9756, 0.761], ["Zn", 0.0991, 0.5188, 0.7576], ["O", 0.0524, 0.062, 0.867], ["Zn", 0.9774, 0.4541, 0.8228], ["Zn", 0.8242, 0.818, 0.9466], ["Zn", 0.3532, 0.5042, 0.7317], ["O", 0.997, 0.5051, 0.6103], ["O", 0.3347, 0.1606, 0.9626], ["O", 0.4989, 0.9971, 0.9604], ["O", 0.1767, 0.0215, 0.7145], ["O", 0.6533, 0.1691, 0.9164], ["Zn", 0.0014, 0.8258, 0.6269], ["Zn", 0.5692, 0.9754, 0.7509], ["O", 0.3312, 0.6579, 0.961], ["O", 0.1963, 0.5292, 0.723], ["O", 0.1184, 0.9536, 0.9113], ["O", 0.333, 0.6488, 0.6118], ["Zn", 0.6812, 0.4398, 0.8307], ["Zr", 0.2464, 0.1367, 0.8868], ["Zn", 0.1599, 0.8675, 0.6843], ["Zn", 0.3442, 0.4697, 0.6338], ["Zn", 0.6092, 0.3573, 0.7224], ["O", 0.4528, 0.5207, 0.7633], ["Zn", 0.9398, 0.9411, 0.8968], ["O", 0.3228, 0.3195, 0.8617], ["O", 0.1642, 0.3353, 0.9645], ["Zn", 0.8288, 0.0493, 0.7266], ["O", 0.1259, 0.118, 0.6644], ["Zn", 0.2225, 0.6718, 0.8423], ["O", 0.4102, 0.368, 0.6615], ["Zn", 0.9423, 0.6942, 0.7637], ["O", 0.5095, 0.9603, 0.8248], ["O", 0.1919, 0.223, 0.9186], ["O", 0.485, 0.4949, 0.9616], ["O", 0.9806, 0.3679, 0.7887], ["O", 0.6551, 0.1512, 0.6623], ["Zn", 0.7998, 0.6297, 0.6762], ["O", 0.507, 0.5018, 0.6107], ["O", 0.5308, 0.4578, 0.8122], ["Zr", 0.6651, 0.0122, 0.9338], ["O", 0.6311, 0.0202, 0.7135], ["O", 0.6662, 0.8354, 0.9606], ["Zn", 0.6179, 0.7591, 0.8921], ["Zr", 0.014, 0.1992, 0.936], ["Zn", 0.6123, 0.5043, 0.7752], ["O", 0.5147, 0.8419, 0.9163], ["O", 0.9498, 0.2146, 0.7056], ["O", 0.4769, 0.5806, 0.9047], ["Zn", 0.6556, 0.3167, 0.8959], ["O", 0.3245, 0.1131, 0.8075], ["Zn", 0.3547, 0.2887, 0.8226], ["O", 0.4179, 0.9848, 0.7647], ["O", 0.3713, 0.6307, 0.8399], ["O", 0.9306, 0.528, 0.7527], ["Zn", 0.0201, 0.6736, 0.9451], ["O", 0.4502, 0.2588, 0.9078], ["O", 0.9939, 0.9922, 0.6103], ["Zn", 0.4831, 0.8226, 0.6274], ["O", 0.492, 0.9937, 0.6102], ["Zr", 0.3947, 0.5668, 0.7989], ["Zn", 0.8063, 0.3916, 0.7792], ["O", 0.8136, 0.8812, 0.7101], ["O", 0.2599, 0.3058, 0.7147], ["Zn", 0.6681, 0.165, 0.6236], ["O", 0.8116, 0.9968, 0.6618], ["O", 0.2736, 0.636, 0.7819], ["O", 0.3003, 0.9998, 0.8709], ["Zn", 0.1396, 0.147, 0.7379], ["O", 0.9457, 0.8752, 0.8134], ["O", 0.6638, 0.6893, 0.6621], ["Zn", 0.3455, 0.33, 0.9444], ["Zn", 0.8903, 0.9809, 0.8452], ["Zn", 0.1245, 0.3751, 0.696], ["O", 0.4791, 0.1905, 0.7044], ["Zn", 0.4902, 0.4386, 0.8871], ["Zn", 0.6958, 0.1056, 0.817], ["O", 0.3267, 0.0279, 0.664], ["O", 0.9982, 0.0093, 0.9613], ["Zn", 0.9521, 0.9629, 0.6798], ["O", 0.8708, 0.546, 0.8142], ["Zn", 0.2597, 0.9336, 0.7375], ["Zn", 0.8289, 0.3612, 0.9436], ["O", 0.8678, 0.6857, 0.9617], ["O", 0.1936, 0.8001, 0.8229], ["Zn", 0.3301, 0.007, 0.6247]]}, "structure_after_r2scan": {"lattice_angstrom": [[9.567, 5.524, 0.0], [-9.567, 5.524, 0.0], [0.0, 0.0, 49.006]], "sites_fractional": [["Ga", 0.0002, 0.5011, 0.5727], ["Ga", 0.1672, 0.8341, 0.5732], ["Ga", 0.9995, 0.9988, 0.5719], ["Ga", 0.1673, 0.3358, 0.574], ["Ga", 0.3321, 0.6643, 0.5738], ["Ga", 0.3342, 0.1708, 0.5733], ["Ga", 0.499, 0.5001, 0.5727], ["Ga", 0.6641, 0.8347, 0.5714], ["Ga", 0.4982, 0.9996, 0.5719], ["Ga", 0.6638, 0.3321, 0.5707], ["Ga", 0.8342, 0.6679, 0.5714], ["Ga", 0.8346, 0.1694, 0.5717], ["N", 0.1678, 0.6678, 0.5601], ["N", 0.3329, 0.0028, 0.5598], ["N", 0.1659, 0.1683, 0.5602], ["N", 0.3331, 0.5, 0.5598], ["N", 0.4961, 0.8319, 0.5595], ["N", 0.4985, 0.3349, 0.559], ["N", 0.666, 0.6674, 0.5595], ["N", 0.8334, 0.0002, 0.5592], ["N", 0.6653, 0.1654, 0.5588], ["N", 0.8333, 0.5001, 0.5593], ["N", 0.0012, 0.8338, 0.5591], ["N", 0.0024, 0.3359, 0.5597], ["Ga", 0.1672, 0.6671, 0.52], ["Ga", 0.3331, 0.0006, 0.5199], ["Ga", 0.1669, 0.1674, 0.52], ["Ga", 0.3331, 0.4999, 0.5199], ["Ga", 0.4989, 0.8328, 0.5196], ["Ga", 0.4993, 0.3334, 0.5194], ["Ga", 0.6663, 0.6664, 0.5196], ["Ga", 0.8335, 0.0001, 0.5195], ["Ga", 0.6664, 0.1661, 0.5192], ["Ga", 0.8338, 0.5001, 0.5194], ["Ga", 0.0006, 0.8336, 0.5195], ["Ga", 0.001, 0.3339, 0.5198], ["N", 0.0, 0.5, 0.5065], ["N", 0.1667, 0.8333, 0.5065], ["N", 0.0, 0.0, 0.5065], ["N", 0.1667, 0.3333, 0.5065], ["N", 0.3333, 0.6667, 0.5065], ["N", 0.3333, 0.1667, 0.5065], ["N", 0.5, 0.5, 0.5065], ["N", 0.6667, 0.8333, 0.5065], ["N", 0.5, 0.0, 0.5065], ["N", 0.6667, 0.3333, 0.5065], ["N", 0.8333, 0.6667, 0.5065], ["N", 0.8333, 0.1667, 0.5065], ["Ga", 0.0, 0.5, 0.4665], ["Ga", 0.1667, 0.8333, 0.4665], ["Ga", 0.0, 0.0, 0.4665], ["Ga", 0.1667, 0.3333, 0.4665], ["Ga", 0.3333, 0.6667, 0.4665], ["Ga", 0.3333, 0.1667, 0.4665], ["Ga", 0.5, 0.5, 0.4665], ["Ga", 0.6667, 0.8333, 0.4665], ["Ga", 0.5, 0.0, 0.4665], ["Ga", 0.6667, 0.3333, 0.4665], ["Ga", 0.8333, 0.6667, 0.4665], ["Ga", 0.8333, 0.1667, 0.4665], ["N", 0.1667, 0.6667, 0.4535], ["N", 0.3333, 1.0, 0.4535], ["N", 0.1667, 0.1667, 0.4535], ["N", 0.3333, 0.5, 0.4535], ["N", 0.5, 0.8333, 0.4535], ["N", 0.5, 0.3333, 0.4535], ["N", 0.6667, 0.6667, 0.4535], ["N", 0.8333, 1.0, 0.4535], ["N", 0.6667, 0.1667, 0.4535], ["N", 0.8333, 0.5, 0.4535], ["N", 0.0, 0.8333, 0.4535], ["N", 1.0, 0.3333, 0.4535], ["Ga", 0.1667, 0.6667, 0.4135], ["Ga", 0.3333, 1.0, 0.4135], ["Ga", 0.1667, 0.1667, 0.4135], ["Ga", 0.3333, 0.5, 0.4135], ["Ga", 0.5, 0.8333, 0.4135], ["Ga", 0.5, 0.3333, 0.4135], ["Ga", 0.6667, 0.6667, 0.4135], ["Ga", 0.8333, 1.0, 0.4135], ["Ga", 0.6667, 0.1667, 0.4135], ["Ga", 0.8333, 0.5, 0.4135], ["Ga", 0.0, 0.8333, 0.4135], ["Ga", 1.0, 0.3333, 0.4135], ["N", 0.0, 0.5, 0.4005], ["N", 0.1667, 0.8333, 0.4005], ["N", 0.0, 0.0, 0.4005], ["N", 0.1667, 0.3333, 0.4005], ["N", 0.3333, 0.6667, 0.4005], ["N", 0.3333, 0.1667, 0.4005], ["N", 0.5, 0.5, 0.4005], ["N", 0.6667, 0.8333, 0.4005], ["N", 0.5, 0.0, 0.4005], ["N", 0.6667, 0.3333, 0.4005], ["N", 0.8333, 0.6667, 0.4005], ["N", 0.8333, 0.1667, 0.4005], ["Ga", 0.0, 0.5, 0.3605], ["Ga", 0.1667, 0.8333, 0.3605], ["Ga", 0.0, 0.0, 0.3605], ["Ga", 0.1667, 0.3333, 0.3605], ["Ga", 0.3333, 0.6667, 0.3605], ["Ga", 0.3333, 0.1667, 0.3605], ["Ga", 0.5, 0.5, 0.3605], ["Ga", 0.6667, 0.8333, 0.3605], ["Ga", 0.5, 0.0, 0.3605], ["Ga", 0.6667, 0.3333, 0.3605], ["Ga", 0.8333, 0.6667, 0.3605], ["Ga", 0.8333, 0.1667, 0.3605], ["N", 0.1667, 0.6667, 0.3475], ["N", 0.3333, 1.0, 0.3475], ["N", 0.1667, 0.1667, 0.3475], ["N", 0.3333, 0.5, 0.3475], ["N", 0.5, 0.8333, 0.3475], ["N", 0.5, 0.3333, 0.3475], ["N", 0.6667, 0.6667, 0.3475], ["N", 0.8333, 1.0, 0.3475], ["N", 0.6667, 0.1667, 0.3475], ["N", 0.8333, 0.5, 0.3475], ["N", 0.0, 0.8333, 0.3475], ["N", 1.0, 0.3333, 0.3475], ["H", 0.3333, 1.0, 0.3267], ["H", 0.1667, 0.1667, 0.3267], ["H", 0.3333, 0.5, 0.3267], ["H", 0.5, 0.8333, 0.3267], ["H", 0.6667, 0.6667, 0.3267], ["H", 0.6667, 0.1667, 0.3267], ["H", 0.8333, 0.5, 0.3267], ["H", 0.0, 0.8333, 0.3267], ["H", 1.0, 0.3333, 0.3267], ["Ga", 0.9997, 0.5014, 0.0015], ["Ga", 0.1709, 0.8362, 0.0005], ["Ga", 0.0002, 0.0032, 0.9998], ["Ga", 0.1674, 0.3353, 0.0024], ["Ga", 0.3341, 0.6662, 0.9998], ["Ga", 0.3361, 0.1689, 0.0007], ["Ga", 0.4998, 0.5005, 0.9986], ["Ga", 0.6675, 0.8349, 0.999], ["Ga", 0.5007, 0.0007, 0.9992], ["Ga", 0.6669, 0.3356, 0.9998], ["Ga", 0.8381, 0.6684, 0.999], ["Ga", 0.8338, 0.1699, 0.9996], ["N", 0.1691, 0.6684, 0.0132], ["N", 0.337, 0.0024, 0.0133], ["N", 0.1681, 0.1672, 0.0133], ["N", 0.3355, 0.5026, 0.0136], ["N", 0.5006, 0.8338, 0.0123], ["N", 0.5008, 0.3361, 0.013], ["N", 0.6691, 0.6682, 0.0117], ["N", 0.8331, 0.0021, 0.0126], ["N", 0.6664, 0.1667, 0.0128], ["N", 0.8333, 0.5017, 0.0134], ["N", 0.0036, 0.8375, 0.0129], ["N", 0.9983, 0.3341, 0.0139], ["Ga", 0.1674, 0.667, 0.053], ["Ga", 0.3342, 0.0004, 0.0529], ["Ga", 0.1668, 0.1661, 0.0531], ["Ga", 0.3343, 0.5008, 0.053], ["Ga", 0.5003, 0.8336, 0.0525], ["Ga", 0.5003, 0.3341, 0.0527], ["Ga", 0.667, 0.6667, 0.052], ["Ga", 0.8332, 0.0003, 0.0526], ["Ga", 0.6666, 0.1666, 0.0526], ["Ga", 0.8329, 0.5004, 0.0529], ["Ga", 0.0003, 0.8338, 0.0526], ["Ga", 0.9991, 0.3331, 0.0533], ["N", 0.0, 0.5, 0.0661], ["N", 0.1667, 0.8333, 0.0661], ["N", 0.0, 0.0, 0.0661], ["N", 0.1667, 0.3333, 0.0661], ["N", 0.3333, 0.6667, 0.0661], ["N", 0.3333, 0.1667, 0.0661], ["N", 0.5, 0.5, 0.0661], ["N", 0.6667, 0.8333, 0.0661], ["N", 0.5, 0.0, 0.0661], ["N", 0.6667, 0.3333, 0.0661], ["N", 0.8333, 0.6667, 0.0661], ["N", 0.8333, 0.1667, 0.0661], ["Ga", 0.0, 0.5, 0.106], ["Ga", 0.1667, 0.8333, 0.106], ["Ga", 0.0, 0.0, 0.106], ["Ga", 0.1667, 0.3333, 0.106], ["Ga", 0.3333, 0.6667, 0.106], ["Ga", 0.3333, 0.1667, 0.106], ["Ga", 0.5, 0.5, 0.106], ["Ga", 0.6667, 0.8333, 0.106], ["Ga", 0.5, 0.0, 0.106], ["Ga", 0.6667, 0.3333, 0.106], ["Ga", 0.8333, 0.6667, 0.106], ["Ga", 0.8333, 0.1667, 0.106], ["N", 0.1667, 0.6667, 0.1191], ["N", 0.3333, 1.0, 0.1191], ["N", 0.1667, 0.1667, 0.1191], ["N", 0.3333, 0.5, 0.1191], ["N", 0.5, 0.8333, 0.1191], ["N", 0.5, 0.3333, 0.1191], ["N", 0.6667, 0.6667, 0.1191], ["N", 0.8333, 1.0, 0.1191], ["N", 0.6667, 0.1667, 0.1191], ["N", 0.8333, 0.5, 0.1191], ["N", 0.0, 0.8333, 0.1191], ["N", 1.0, 0.3333, 0.1191], ["Ga", 0.1667, 0.6667, 0.159], ["Ga", 0.3333, 1.0, 0.159], ["Ga", 0.1667, 0.1667, 0.159], ["Ga", 0.3333, 0.5, 0.159], ["Ga", 0.5, 0.8333, 0.159], ["Ga", 0.5, 0.3333, 0.159], ["Ga", 0.6667, 0.6667, 0.159], ["Ga", 0.8333, 1.0, 0.159], ["Ga", 0.6667, 0.1667, 0.159], ["Ga", 0.8333, 0.5, 0.159], ["Ga", 0.0, 0.8333, 0.159], ["Ga", 1.0, 0.3333, 0.159], ["N", 0.0, 0.5, 0.1721], ["N", 0.1667, 0.8333, 0.1721], ["N", 0.0, 0.0, 0.1721], ["N", 0.1667, 0.3333, 0.1721], ["N", 0.3333, 0.6667, 0.1721], ["N", 0.3333, 0.1667, 0.1721], ["N", 0.5, 0.5, 0.1721], ["N", 0.6667, 0.8333, 0.1721], ["N", 0.5, 0.0, 0.1721], ["N", 0.6667, 0.3333, 0.1721], ["N", 0.8333, 0.6667, 0.1721], ["N", 0.8333, 0.1667, 0.1721], ["Ga", 0.0, 0.5, 0.212], ["Ga", 0.1667, 0.8333, 0.212], ["Ga", 0.0, 0.0, 0.212], ["Ga", 0.1667, 0.3333, 0.212], ["Ga", 0.3333, 0.6667, 0.212], ["Ga", 0.3333, 0.1667, 0.212], ["Ga", 0.5, 0.5, 0.212], ["Ga", 0.6667, 0.8333, 0.212], ["Ga", 0.5, 0.0, 0.212], ["Ga", 0.6667, 0.3333, 0.212], ["Ga", 0.8333, 0.6667, 0.212], ["Ga", 0.8333, 0.1667, 0.212], ["N", 0.1667, 0.6667, 0.225], ["N", 0.3333, 1.0, 0.225], ["N", 0.1667, 0.1667, 0.225], ["N", 0.3333, 0.5, 0.225], ["N", 0.5, 0.8333, 0.225], ["N", 0.5, 0.3333, 0.225], ["N", 0.6667, 0.6667, 0.225], ["N", 0.8333, 1.0, 0.225], ["N", 0.6667, 0.1667, 0.225], ["N", 0.8333, 0.5, 0.225], ["N", 0.0, 0.8333, 0.225], ["N", 1.0, 0.3333, 0.225], ["H", 0.3333, 1.0, 0.2459], ["H", 0.1667, 0.1667, 0.2459], ["H", 0.3333, 0.5, 0.2459], ["H", 0.5, 0.8333, 0.2459], ["H", 0.6667, 0.6667, 0.2459], ["H", 0.6667, 0.1667, 0.2459], ["H", 0.8333, 0.5, 0.2459], ["H", 0.0, 0.8333, 0.2459], ["H", 1.0, 0.3333, 0.2459], ["O", 0.8512, 0.0786, 0.8137], ["O", 0.8474, 0.4741, 0.9098], ["Zr", 0.7873, 0.8868, 0.7893], ["O", 0.1332, 0.8616, 0.7688], ["Zn", 0.8351, 0.4923, 0.6256], ["Zn", 0.6507, 0.8435, 0.681], ["Zn", 0.5278, 0.5388, 0.684], ["O", 0.6797, 0.5489, 0.7095], ["O", 0.773, 0.7164, 0.7656], ["Zn", 0.1645, 0.0006, 0.9492], ["O", 0.6595, 0.3251, 0.6082], ["Zn", 0.3626, 0.0029, 0.8361], ["O", 0.1608, 0.6978, 0.9152], ["Zn", 0.9882, 0.7484, 0.8311], ["O", 0.6621, 0.4549, 0.8692], ["Zn", 0.3305, 0.6877, 0.6935], ["O", 0.054, 0.1051, 0.7715], ["O", 0.9954, 0.7048, 0.8684], ["O", 0.9854, 0.8041, 0.6676], ["Zn", 0.1626, 0.502, 0.9469], ["Zr", 0.3069, 0.1959, 0.6863], ["O", 0.1868, 0.8439, 0.9625], ["Zn", 0.3361, 0.8172, 0.9402], ["Zn", 0.0371, 0.2417, 0.7948], ["O", 0.8503, 0.0418, 0.9159], ["O", 0.723, 0.4654, 0.6556], ["O", 0.6557, 0.8356, 0.6096], ["Zn", 0.6958, 0.7141, 0.7282], ["O", 0.2318, 0.3786, 0.811], ["O", 0.5957, 0.7659, 0.802], ["O", 0.5005, 0.6664, 0.7085], ["O", 0.8364, 0.671, 0.6095], ["Zr", 0.4966, 0.0298, 0.6864], ["Zn", 0.1475, 0.5221, 0.6304], ["O", 0.6642, 0.3289, 0.9628], ["Zn", 0.8292, 0.0044, 0.6235], ["O", 0.3362, 0.1814, 0.6114], ["O", 0.2999, 0.8524, 0.7058], ["O", 0.0398, 0.3752, 0.9177], ["Zn", 0.549, 0.8296, 0.8388], ["O", 0.0013, 0.5073, 0.9637], ["Zn", 0.8243, 0.6191, 0.8907], ["Zn", 0.0283, 0.5142, 0.8941], ["Zn", 0.5443, 0.3684, 0.6332], ["O", 0.0896, 0.4899, 0.8553], ["O", 0.7077, 0.8682, 0.8595], ["Zn", 0.6733, 0.6779, 0.624], ["O", 0.8266, 0.1634, 0.6089], ["Zn", 0.5088, 0.1738, 0.9446], ["Zn", 0.4941, 0.6576, 0.9413], ["Zn", 0.1579, 0.1675, 0.6262], ["Zn", 0.5021, 0.1849, 0.7855], ["O", 0.794, 0.7622, 0.907], ["O", 0.678, 0.2726, 0.8088], ["O", 0.8354, 0.175, 0.9612], ["Zn", 0.1583, 0.834, 0.8896], ["Zn", 0.1338, 0.0063, 0.7935], ["Zn", 0.8172, 0.1664, 0.6774], ["O", 0.4776, 0.8458, 0.6669], ["Zn", 0.2336, 0.4346, 0.8525], ["Zn", 0.2801, 0.8266, 0.7874], ["O", 0.1763, 0.3433, 0.6123], ["O", 0.2304, 0.5131, 0.6646], ["O", 0.1692, 0.8479, 0.6107], ["O", 0.6187, 0.3503, 0.7613], ["O", 0.7394, 0.9871, 0.7609], ["Zn", 0.1041, 0.5343, 0.7569], ["O", 0.0536, 0.0714, 0.8671], ["Zn", 0.983, 0.4669, 0.8224], ["Zn", 0.8242, 0.8186, 0.9464], ["Zn", 0.3569, 0.5113, 0.7318], ["O", 0.9972, 0.5064, 0.6105], ["O", 0.3385, 0.1626, 0.9624], ["O", 0.4996, 0.9953, 0.9608], ["O", 0.1799, 0.0283, 0.7148], ["O", 0.6487, 0.1675, 0.9162], ["Zn", 0.0027, 0.8279, 0.627], ["Zn", 0.5726, 0.9851, 0.7515], ["O", 0.3316, 0.6604, 0.9611], ["O", 0.201, 0.5377, 0.7227], ["O", 0.1182, 0.9604, 0.9113], ["O", 0.3337, 0.6512, 0.6119], ["Zn", 0.6865, 0.4466, 0.8303], ["Zr", 0.2449, 0.145, 0.8867], ["Zn", 0.1629, 0.8751, 0.6847], ["Zn", 0.3465, 0.4734, 0.6342], ["Zn", 0.6129, 0.365, 0.7226], ["O", 0.4524, 0.5268, 0.7639], ["Zn", 0.9397, 0.9448, 0.8968], ["O", 0.3228, 0.3276, 0.8613], ["O", 0.1534, 0.335, 0.9655], ["Zn", 0.8299, 0.058, 0.7261], ["O", 0.1286, 0.1231, 0.6646], ["Zn", 0.2241, 0.684, 0.8438], ["O", 0.4142, 0.374, 0.662], ["Zn", 0.9459, 0.7067, 0.7647], ["O", 0.5138, 0.9738, 0.8255], ["O", 0.1941, 0.2283, 0.919], ["O", 0.4832, 0.4985, 0.9614], ["O", 0.984, 0.3804, 0.7883], ["O", 0.6563, 0.1569, 0.6622], ["Zn", 0.8028, 0.634, 0.676], ["O", 0.5083, 0.5044, 0.6109], ["O", 0.5366, 0.4684, 0.8126], ["Zr", 0.6678, 0.0135, 0.9336], ["O", 0.6317, 0.0276, 0.7139], ["O", 0.6687, 0.8393, 0.9607], ["Zn", 0.6196, 0.763, 0.8917], ["Zr", 0.0171, 0.2028, 0.9365], ["Zn", 0.615, 0.5148, 0.7757], ["O", 0.518, 0.842, 0.9163], ["O", 0.9512, 0.2246, 0.7053], ["O", 0.4765, 0.583, 0.9036], ["Zn", 0.6542, 0.322, 0.8975], ["O", 0.3285, 0.1255, 0.8079], ["Zn", 0.3578, 0.302, 0.8222], ["O", 0.4225, 0.9968, 0.7653], ["O", 0.3726, 0.6427, 0.8397], ["O", 0.9358, 0.5427, 0.7523], ["Zn", 0.0212, 0.677, 0.9452], ["O", 0.451, 0.2706, 0.9085], ["O", 0.9948, 0.9943, 0.6104], ["Zn", 0.4827, 0.8247, 0.6277], ["O", 0.492, 0.9953, 0.6104], ["Zr", 0.3944, 0.5797, 0.7988], ["Zn", 0.8118, 0.403, 0.7787], ["O", 0.8167, 0.8897, 0.7099], ["O", 0.2625, 0.3123, 0.7148], ["Zn", 0.668, 0.1667, 0.6235], ["O", 0.8142, 0.0035, 0.6617], ["O", 0.2763, 0.6501, 0.7814], ["O", 0.3041, 0.0105, 0.8717], ["Zn", 0.1406, 0.1523, 0.7377], ["O", 0.9488, 0.887, 0.8132], ["O", 0.6663, 0.6945, 0.6622], ["Zn", 0.3697, 0.3338, 0.9411], ["Zn", 0.8924, 0.989, 0.8452], ["Zn", 0.1292, 0.3815, 0.696], ["O", 0.4809, 0.1967, 0.705], ["Zn", 0.4946, 0.4469, 0.8849], ["Zn", 0.7001, 0.1167, 0.8174], ["O", 0.329, 0.0341, 0.6642], ["O", 0.9988, 0.0124, 0.9614], ["Zn", 0.9539, 0.9679, 0.6795], ["O", 0.8766, 0.5584, 0.8137], ["Zn", 0.2639, 0.9411, 0.738], ["Zn", 0.8314, 0.3637, 0.9438], ["O", 0.8676, 0.687, 0.9618], ["O", 0.1986, 0.8127, 0.8237], ["Zn", 0.3315, 0.011, 0.6249]]}, "definitions": "The barrier for holes is the channel's valence edge less the insulator's, and that for electrons is the insulator's conduction edge less the channel's. By our own rule, the glass's valence edge passes over one filled level for every 20 anions, which in oxides usually puts it 0.2 to 0.7 eV under the highest, and with nitrogen can put it further. Its conduction edge passes over up to as many empty levels that are spread over fewer than ten atoms.", "run_times": ["r²SCAN and HSE06 on the channel's crystal (4 atoms): 11 s on 16 vCPUs (Intel Xeon).", "melt, quench and vibrations of the glass with PET-MAD, 6 runs (134 atoms): 2,871 to 3,085 s each on 4 vCPUs (AMD EPYC).", "r²SCAN relaxation of the glass in the DFT code, 6 runs (134 atoms): 192 to 820 s each on 16 vCPUs (AMD EPYC, Intel Xeon).", "levels of the glass in the DFT code, once with HSE06 and twice with dielectric-dependent PBE0, 6 runs (134 atoms): 472 to 1,155 s each on 16 vCPUs (AMD EPYC, Intel Xeon).", "melt and quench of the insulator on the channel with PET-MAD, 10 runs (318 atoms): 826 to 4,331 s each on 16 vCPUs (AMD EPYC, Intel Xeon).", "r²SCAN relaxation of the stack in the DFT code, 10 runs (408 atoms): 367 to 699 s each on 16 vCPUs (AMD EPYC, Intel Xeon)."]}